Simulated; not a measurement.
{"formula": "CsRbTl2Br4", "space_group": "P2/m", "property": "Bader charges", "method": {"name": "r²SCAN+rVV10, with Bader's analysis of the density", "program": "our DFT code", "known_error": "In our tests on over 100 crystals, our DFT code's and VASP's mean charges of an element differed by 0.01 e in the median, and by about 0.3 e at most, in perchlorates, where our DFT code's match a calculation with all the electrons."}, "notes": ["A Bader charge is not an oxidation state: in a salt it's usually smaller, and in an alloy it also counts how the atoms share the space.", "Our own script averages the atoms' charges, and gives any maximum of the density on a bond between two like atoms of a non-metal or metalloid to those atoms.", "The values leave out spin–orbit coupling.", "The remaining notes are on the crystal's structure and ground state.", "Without spin–orbit coupling, the gap in r²SCAN+rVV10 of a halide of Tl or Pb is typically about 10% too narrow.", "With spin–orbit coupling a gap in r²SCAN+rVV10 is usually too narrow, so it needn't be nearer the real one than the gap without."], "structure": {"cell": {"a": 8.328, "b": 4.825, "c": 8.38, "beta": 109.5}, "sites": [["Cs", "1a", 0, 0, 0], ["Rb", "1f", 0, 0.5, 0.5], ["Tl", "1e", 0.5, 0.5, 0], ["Tl", "1g", 0.5, 0, 0.5], ["Br", "2m", 0.2628, 0, 0.7476], ["Br", "2n", 0.2685, 0.5, 0.263]], "relaxed_in": "r²SCAN+rVV10", "starting_structure": "a calculated one from the Alexandria database"}, "values": {"mean_charges_e": {"Cs": 0.82, "Rb": 0.84, "Tl": 0.68, "Br": -0.75}, "mean_basin_volumes_Å3": {"Cs": 39.1, "Rb": 30.1, "Tl": 34.2, "Br": 44.0}}, "ground_state": {"method": "r²SCAN+rVV10", "program": "our DFT code", "energy_above_hull_meV_per_atom": 40, "magnetic_order": "none"}, "run_times": {"this_property": ["Our DFT code, r²SCAN+rVV10 single point with Bader charges (8 atoms, 120 k-points): 32 s on 4 vCPUs (Intel Xeon)."]}}